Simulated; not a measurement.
{"formula": "YZrNi2", "space_group": "P2_1/m", "property": "electric field gradients and quadrupole couplings", "method": {"name": "r²SCAN", "program": "our DFT code", "known_error": "In our tests on 74 crystals, 83 quadrupole couplings of various elements lay typically 10% from the measured ones, and within 25% four times in five, though small ones can be far off."}, "notes": ["The gradients are for atoms at rest. Vzz is the tensor's principal value of largest size. A coupling is the size of eQVzz/h, for the isotope's tabulated quadrupole moment Q (Stone, IAEA, INDC(NDS)-0833, 2021). A site's number counts its element's sites in the structure's order."], "caution": "Some of these results are doubtful; see the notes after them.", "structure": {"cell": {"a": 5.126, "b": 4.277, "c": 7.016, "beta": 108.77}, "sites": [["Y", "2e", 0.2255, 0.25, 0.4269], ["Zr", "2e", 0.2173, 0.25, 0.9366], ["Ni", "2e", 0.6521, 0.25, 0.2483], ["Ni", "2e", 0.6593, 0.25, 0.8245]], "relaxed_in": "r²SCAN", "starting_structure": "a calculated one from the Alexandria database"}, "values": {"sites": {"Y": {"Vzz_1e21_V_per_m2": 4.31, "asymmetry": 0.76}, "Zr": {"Vzz_1e21_V_per_m2": -3.33, "asymmetry": 0.84, "isotope": "91Zr", "quadrupole_coupling_size_MHz": 14.2, "highest_NQR_line_MHz": 3.85}, "Ni1": {"Vzz_1e21_V_per_m2": 4.38, "asymmetry": 0.68, "Vzz_axis": "at 13° to its shortest bond (to Zr)", "isotope": "61Ni", "quadrupole_coupling_size_MHz": 17.2, "highest_NQR_line_MHz": 9.22}, "Ni2": {"Vzz_1e21_V_per_m2": -2.81, "asymmetry": 0.95, "Vzz_axis": "along b", "isotope": "61Ni", "quadrupole_coupling_size_MHz": 11.0, "highest_NQR_line_MHz": 6.27}}}, "ground_state": {"method": "r²SCAN", "program": "our DFT code", "energy_above_hull_meV_per_atom": 7, "magnetic_order": "none"}, "notes_on_the_results": {"notes": ["By Löwdin's projections, Ni1's d orbitals hold 8.86 electrons, and dxy + dx²−y² − (dxz + dyz)/2 − dz² is +0.03, with z along the axis of Vzz; Ni2's d orbitals hold 8.85 electrons, and dxy + dx²−y² − (dxz + dyz)/2 − dz² is +0.02, with z along the axis of Vzz. These counts move charge from anions to cations, so they compare only between sites with like neighbours, and to about 0.03 electron. A positive imbalance makes Vzz more positive, but uneven p orbitals, which aren't counted, often outweigh it.", "The gradient at Ni1 and Ni2 is less sure than the known error says. In our repeats of gradients over 0.3 × 10²¹ V/m² that passed our other checks, our DFT code's and VASP's sizes differed by over a quarter at 17 of 48 sites of Ni and 12 of 44 of Ir, against 4% of all others.", "At Y and Zr, a coarser mesh of k-points may change the gradient by up to a quarter, or by 0.04 × 10²¹ V/m² where it is small.", "Where the asymmetry is near 1, Vzz's sign and axis say little."]}, "run_times": {"this_property": ["Our DFT code, r²SCAN single point with electric field gradients, 2 runs (8 atoms): 29 s (1,260 k-points) and 43 s (2,808 k-points) on 16 vCPUs (AMD EPYC).", "Our DFT code, r²SCAN single point (8 atoms, 576 k-points): 19 s on 16 vCPUs (AMD EPYC).", "Together these used 24 vCPU-minutes."]}}